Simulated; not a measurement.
{"formula": "CsTiSe3", "space_group": "P-1", "property": "refractive index and optical absorption", "method": {"name": "r²SCAN+rVV10 by independent particles, moved to HSE06's gap, without excitons, local fields, phonons or spin–orbit coupling", "program": "dft", "known_error": "In our tests on 54 crystals with direct gaps over 1.2 eV, it missed the refractive index measured below the gap by 3% on average, while Abbe numbers were about a quarter too high, and absorption near the edge was often only half the measured."}, "notes": ["The onsets share the error of HSE06's gap. In our tests on 150 semiconductors to which it gave 1 to 4 eV, HSE06 missed the measured gap by 0.3 eV on average, and was up to about 1 eV too narrow in ionic ones.", "Coordinates of k are in the reciprocal axes of the conventional cell."], "caution": "The crystal's structure or ground state is in some doubt; see the notes after the results.", "structure": {"cell": {"a": 6.605, "b": 6.875, "c": 8.066, "alpha": 91.42, "beta": 114.04, "gamma": 110.29}, "sites": [["Cs", "2i", 0.2246, 0.163, 0.3858], ["Ti", "2i", 0.2227, 0.507, 0.9326], ["Se", "2i", 0.1944, 0.6066, 0.6269], ["Se", "2i", 0.219, 0.6789, 0.2014], ["Se", "2i", 0.3507, 0.2177, 0.9789]], "relaxed_in": "r²SCAN+rVV10", "starting_structure": "a guess, made by putting other elements into another crystal's structure, and relaxing or resizing it with learned potentials"}, "values": {"refractive_index_at_long_wavelengths": 2.64, "electronic_permittivity": 7.04, "refractive_index_at_589_nm": 3.52, "refractive_index_at_589_nm_by_polarisation": {"at 13° from b": 2.61, "at 9° from c": 3.27, "at 20° from a": 4.7}, "birefringence_at_long_wavelengths": 0.694, "birefringence_at_589_nm": 2.094, "abbe_number": null, "onset_of_direct_absorption_at_1_per_μm_eV": 1.79, "onset_above_band_gap_eV": 0.26, "onset_of_direct_absorption_at_10_per_μm_eV": 2.13, "direct_absorption_at_589_nm_per_μm": 8.2, "efficiency_of_an_ideal_solar_cell_0.5_μm_thick_by_direct_absorption_percent": 23.2}, "ground_state": {"method": "r²SCAN+rVV10", "program": "dft", "energy_above_hull_meV_per_atom": 10, "magnetic_order": "none"}, "notes_on_the_results": {"notes": ["Every transition is moved up by 0.61 eV, which makes the least direct gap 1.65 eV, as in HSE06. The band gap in HSE06 is 1.53 eV, and without phonons nothing is absorbed between the two.", "The transition across r²SCAN+rVV10's least direct gap, at the zone-boundary point k = (0.5, −0.5, 0), is weak: its Kane energy 2|p|²/m is 0.06 eV, as a mean over polarisations. The first transition at that point whose mean Kane energy is 1 eV or more lies 2.13 eV higher.", "Some polarisation reaches 1 per μm at 1.77 eV, and at 2.02 eV all of them do, a spread of 0.26 eV. The first polarisation lies at 4° from a and the last at 27° from c, 75° apart.", "Up to 9 eV, the mean ε₂, smoothed by 0.1 eV, has peaks of 7.4 at 2.3 eV, 6.5 at 4.4 eV and 4.1 at 7.0 eV.", "Light of 589 nm lies above the direct gap, so the index there is the real part of a complex one, which we haven't tested and which can change fast with the wavelength. The mean index doesn't rise from 656 nm to 486, where it is 3.20 and 2.92, so it has no Abbe number.", "The mean indices, the absorption, its onsets and the efficiency are from n and k averaged over the three principal polarisations, whose permittivities are the eigenvalues of the complex tensor. The electronic permittivity is the mean of those eigenvalues in the static limit, and so needn't be the mean index squared. At 589 nm the three polarisations have indices of 2.61, 3.27 and 4.70, and coefficients 4πk/λ of 2.6, 3.8 and 18 per μm. The onsets that are given for single polarisations are for linear ones, which needn't be these. Where the polarisations differ much, a real film or powder can be far from their mean, depending on its grains' size and orientation.", "Sunlight (AM1.5G) offers 27.9 mA/cm² above the band gap of 1.53 eV, of which a film 500 nm thick on a mirror, with no reflection at its front, absorbs 20.5 by direct transitions. With only the radiative loss of a perfect absorber with that gap, a film's efficiency would be 23.2%.", "The remaining notes are on the crystal's structure and ground state.", "The crystal's relaxation moved far from the starting structure.", "At its size, the gap in r²SCAN+rVV10 is typically 20 to 40% too narrow, by our tests, and can be under half the real one."]}, "run_times": {"this_property": ["HSE06 single point with band energies (10 atoms, 48 k-points, bands at 7 k-points): 27 s on 16 vCPUs (Intel Xeon).", "r²SCAN+rVV10 single point with independent-particle optics (10 atoms, 120 k-points, 133 bands, k·p interpolation between the k-points): 60 s on 16 vCPUs (Intel Xeon).", "r²SCAN+rVV10 single point with independent-particle optics (10 atoms, 120 k-points, 1 k-point for the optics, 27 empty bands): 31 s on 16 vCPUs (Intel Xeon).", "Together these used 31 vCPU-minutes."]}}